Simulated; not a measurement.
{"formula": "MgBeSn2P4", "space_group": "I-4", "property": "surface energy and band edges", "of": {"face": "(1 1 0)", "terminations": ["BeSnP2, with P at 1.79 Å beneath it as cut", "P, with MgSn at 0.19 Å beneath it as cut"]}, "method": {"name": "r²SCAN on a slab, with HSE06 for the band edges that are marked so", "program": "dft", "known_error": "In our tests on ten faces, ionisation energies were on average 0.4 eV off in HSE06 and 0.8 in r²SCAN, and up to 1.1 and 1.7 too low (MgO), and seven faces' affinities 0.3 and 0.4 eV off on average, and up to 0.9 and 1.2; the surface energy is untested."}, "notes": ["The band edges are the crystal's own, and leave out the face's states in the gap, which either side may hold.", "The cut breaks 4.4 Sn–P (2.51 to 2.54 Å), 2.2 Be–P (2.22 Å) and 2.2 Mg–P (2.51 Å) bonds per nm², for the two new faces together.", "The slab's two sides differ, so its energy and stress are their means, and any pair of numbers is in the order of the terminations.", "The slab is bare and stoichiometric. A learned potential (PET-OMat) chose its cut and starting positions, from which r²SCAN relaxed it, with its middle held. A reconstruction may have been missed.", "The values leave out spin–orbit coupling.", "The remaining notes are on the crystal's structure and ground state.", "The gap in r²SCAN is typically 20 to 30% too narrow, by our tests."], "values": {"mean_surface_energy_J_per_m2": 0.86, "ionisation_energy_eV": [5.74, 5.2], "electron_affinity_eV": [4.29, 3.75], "ionisation_energy_hse06_eV": [5.96, 5.43], "electron_affinity_hse06_eV": [4.08, 3.56], "empty_surface_states_below_conduction_bottom_eV": 0.47, "mean_tensile_surface_stress_averaged_over_directions_N_per_m": 0.6, "outer_atoms_move_out_from_slab_middle_A": [{"P": {"least": 0.11, "greatest": 0.34}, "Be": -0.48, "Sn": -0.43}, {"P": 0.02}]}, "structure": {"cell": {"a": 5.613, "c": 11.34}, "sites": [["Mg", "2a", 0, 0, 0], ["Be", "2c", 0, 0.5, 0.25], ["Sn", "2b", 0, 0, 0.5], ["Sn", "2d", 0, 0.5, 0.75], ["P", "8g", 0.2251, 0.2739, 0.1346]], "relaxed_in": "r²SCAN", "starting_structure": "a calculated one from the Open Quantum Materials Database", "slab": {"atoms": 40, "thickness_A": 19.8, "surface_cell": {"a": 6.92, "b": 6.92, "gamma": 110.0}}}, "ground_state": {"method": "r²SCAN", "program": "dft", "energy_above_hull_meV_per_atom": 30, "magnetic_order": "none"}, "run_times": {"this_property": ["The learned potential PET-OMat, first guess at the structure, which DFT may not use (8 atoms): 7 s on 4 vCPUs (Intel Xeon).", "The learned potential PET-OMat, screening and relaxations of candidate slabs, 5 runs (at most 128 atoms): from 52 s (1 face) to 5.1 min (14 faces) on 16 vCPUs, summing to 9.7 min.", "r²SCAN single point, 23 runs: from 15 s (40 atoms, 9 k-points, cell with vacuum) to 3.1 min (64 atoms, 48 k-points, cell with vacuum) on 16 vCPUs (Intel Xeon), summing to 28 min.", "r²SCAN single point, 4 runs: from 13 s (8 atoms, 72 k-points) to 25 s (16 atoms, 40 k-points) on 4 vCPUs (Intel Xeon), summing to 76 s.", "r²SCAN single point, 4 runs: from 10 s (8 atoms, 63 k-points) to 71 s (8 atoms, 1,040 k-points) on 4 vCPUs, summing to 2.4 min.", "r²SCAN relaxation in a fixed cell (24 atoms, 9 k-points, cell with vacuum, 6 steps): 82 s on 4 vCPUs (Intel Xeon Platinum 8488C).", "r²SCAN relaxation in a fixed cell, 7 runs (cell with vacuum): from 39 s (40 atoms, 9 k-points, 7 steps) to 3.4 min (48 atoms, 24 k-points, 7 steps) on 16 vCPUs, summing to 13 min.", "r²SCAN single point with band energies (40 atoms, 9 k-points, bands at 20 k-points, cell with vacuum): 27 s on 16 vCPUs (Intel Xeon).", "r²SCAN single point with band energies, 2 runs (8 atoms, bands at 1 k-point): 9 s (75 k-points) and 9 s (4×4×4 k-mesh) on 4 vCPUs (Intel Xeon).", "HSE06 single point with band energies (8 atoms, 75 k-points, bands at 3 k-points): 16 s on 16 vCPUs (AMD EPYC).", "HSE06 single point, 3 runs (cell with vacuum): from 23 s (24 atoms, 4 k-points) to 2.8 min (48 atoms, 6 k-points) on 16 vCPUs (Intel Xeon), summing to 4.4 min.", "Together these used 15 vCPU-hours.", "These runs were for 7 cuts of its faces together."]}}